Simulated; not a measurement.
{"formula": "Rb2NaAl6F21", "space_group": "C2", "property": "doping limits", "method": {"name": "r²SCAN supercells of the charged native defects, at one k-point, corrected for their size, and set against HSE06's band edges", "program": "VASP 6.6.1, with our DFT code for the band edges and the permittivity, and pydefect 0.10.1 for the correction", "known_error": "Where two crystals' limits differed by 0.75 eV or more, the one with the lower value had reached the higher measured carrier density in 26 of 26 p-type pairs, mostly against three oxides, and 36 of 47 n-type ones, and in wide gaps the limits can be too hopeful by 0.7 eV or more."}, "notes": ["A limit is the Fermi level at which the first of these native defects costs nothing, and says nothing of whether a dopant dissolves or is shallow. The growth may be as rich in F as the element is at 0 K, and isn't limited by the hot gas.", "The remaining notes are on the crystal's structure and ground state.", "The gap of a halide in r²SCAN is typically 25 to 35% too narrow, by our tests."], "caution": "Some of these results are doubtful; see the notes after them.", "structure": {"cell": {"a": 12.044, "b": 6.975, "c": 10.149, "beta": 113.2}, "sites": [["Rb", "4c", 0.1368, 0, 0.9067], ["Na", "2a", 0, 0.4787, 0], ["Al", "4c", 0.0635, 0.4651, 0.6909], ["Al", "4c", 0.1867, 0.2154, 0.31], ["Al", "4c", 0.1867, 0.716, 0.307], ["F", "2b", 0, 0.5127, 0.5], ["F", "4c", 0.0347, 0.6489, 0.2861], ["F", "4c", 0.0526, 0.2839, 0.3397], ["F", "4c", 0.1075, 0.2239, 0.1252], ["F", "4c", 0.1231, 0.4222, 0.8757], ["F", "4c", 0.1402, 0.717, 0.12], ["F", "4c", 0.1454, 0.9647, 0.3118], ["F", "4c", 0.1603, 0.2833, 0.6641], ["F", "4c", 0.1754, 0.6495, 0.712], ["F", "4c", 0.2308, 0.4656, 0.3133], ["F", "4c", 0.2305, 0.7045, 0.4989]], "relaxed_in": "r²SCAN", "starting_structure": "a measured one from the Crystallography Open Database"}, "values": {"host_band_gap_eV": 9.56, "p_type_limit_above_valence_band_eV": 1.57, "n_type_limit_below_conduction_band_eV": null, "growth_for_these_limits": "the best for each doping", "are_only_lower_bounds": true}, "ground_state": {"method": "r²SCAN", "program": "our DFT code", "energy_above_hull_meV_per_atom": 1, "magnetic_order": "none"}, "notes_on_the_results": {"notes": ["By its imaginary polar vibration the perfect crystal would distort at 0 K, and these numbers are for the undistorted form.", "The limits are from vacancies of Rb, Na, Al and F; interstitial Rb, Na, Al and F; the antisites F on Rb, F on Na, F on Al, Rb on F, Na on F, Al on F, Al on Rb, Al on Na and Na on Al. Of the sites of F, only three were calculated. Net charges are in brackets, with any spin. With its electrons paired, each is taken at its usual charges, or, if it has none, at growing charges of both signs, up to one that is too great for it, and beyond 4 only as far as its ions' full charges lead. Unpaired electrons are tried where one of those states has a level for them. A listed state needn't be the defect's stable one anywhere in the gap, and at a high charge may include carriers that the host traps beside it. The supercell has 90 atoms, and its images lie 10.1 Å apart. There, at one mean-value k-point, away from Γ, VASP relaxed 150 defect structures with PBEsol, and then, with r²SCAN, each defect's best at each charge that it held. A relaxation stops, often at its first step in the second functional, once it is predicted to gain under 4 meV more in the first or 8 meV in the second, and that gain is counted. One that runs out of steps may have up to 50 meV left. The size correction (after Kumagai and Oba) uses a static permittivity taken as 4.8 to 11.6 by axis. In our DFT code's perturbation theory with r²SCAN a polar vibration is imaginary, at 26i cm⁻¹, so the crystal has no static permittivity of its own, and that vibration is taken as real and very soft.", "Aligned by the mean electrostatic potential, HSE06's valence-band top lies 1.14 eV below r²SCAN's, and its conduction-band bottom 0.19 eV above r²SCAN's, whose gap is 8.24 eV with the supercell's settings. The chemical potentials are bounded by the crystal's competing phases, calculated in our DFT code with r²SCAN at 0 K. Any lower form of its own formula is ignored. These energies put the crystal 1 meV per atom above its competing phases of other formulas, which is within the functional's error, so it is taken as level with them, which narrows the chemical potentials' range or fixes them.", "p-type limit: 1.57 eV, counted from the valence-band top into the gap. With the Fermi level there, interstitial Rb (+) costs nothing. This is with chemical potentials, counted from the elements at 0 K, of −6.57 eV for Rb, −6.20 eV for Na, −15.48 eV for Al and 0.00 eV for F, in equilibrium with F₂, solid AlF₃ from the Materials Project, solid Rb₂NaAl₃F₁₂ from the Materials Project and solid Na₅Al₃F₁₄ from the Materials Project.", "In that growth, with the Fermi level at the valence-band top, the formation energies, in the order in which the donors would pin it, are −1.57 eV for interstitial Rb (+), −0.98 eV for interstitial Na (+), −1.55 eV for Al on Na (2+), −0.66 eV for interstitial F (+), −1.04 eV for Rb on F (2+), −0.64 eV for Na on F (2+), −0.29 eV for the F vacancy (+), 1.49 eV for interstitial Al (3+), 2.17 eV for Al on Rb (2+), 5.13 eV for Al on F (4+), 1.76 eV for F on Al (+, spin 3/2), 7.11 eV for Al on F (3+, spin 1/2), 8.36 eV for interstitial Al (2+, spin 1/2), 5.51 eV for Rb on F (+, spin 1/2), 11.92 eV for Al on F (2+), 6.03 eV for Na on F (+, spin 1/2), 7.28 eV for Al on Na (+, spin 1/2), 7.33 eV for Al on Rb (+, spin 1/2) and 18.84 eV for Al on F (+, spin 1/2). For a lower form of Al on F (4+) there is only a rough estimate from PBEsol, by which it would pin the Fermi level later. Interstitial Rb (+) has 15 F at 3.01 to 3.22 Å.", "n-type limit: not settled, since a calculation gave no energy for the F vacancy (−), which might pin first. The structures that did settle put it at 1.41 eV or more, counted from the conduction-band bottom into the gap. With the Fermi level at that value, the Rb vacancy (−) costs nothing. This is with chemical potentials, counted from the elements at 0 K, of −1.28 eV for Rb, −1.30 eV for Na, 0.00 eV for Al and −5.16 eV for F, in equilibrium with elemental Al, solid AlF₃ from the Materials Project, solid Rb₂NaAl₃F₁₂ from the Materials Project and solid RbAlF₄ from the Materials Project.", "In that growth, with the Fermi level at the conduction-band bottom, the formation energies, in the order in which the acceptors would pin it, are −1.41 eV for the Rb vacancy (−), −1.27 eV for the Na vacancy (−), −1.24 eV for Na on Al (2−), −0.81 eV for F on Rb (2−), −0.53 eV for F on Na (2−), −0.52 eV for the Al vacancy (3−), 1.25 eV for F on Al (4−), 0.78 eV for interstitial F (−), 2.48 eV for Na on F (2−), 3.85 eV for Na on F (3−, spin 1/2), 2.98 eV for Al on F (2−), 4.76 eV for F on Al (3−, spin 1/2), 3.30 eV for Na on F (−, spin 1/2), 3.62 eV for Al on F (−, spin 1/2), 4.72 eV for F on Rb (−, spin 1/2), 9.53 eV for F on Al (2−), 5.16 eV for F on Na (−, spin 1/2), 5.42 eV for Na on Al (−, spin 1/2) and 16.01 eV for F on Al (−, spin 1/2). Where a defect costs more at a greater charge, by these energies it never takes that charge with the Fermi level in the gap. For the Al vacancy (2−), a lower form of F on Al (4−), Al on F (4−) and Al on F (3−) there is only a rough estimate from PBEsol, by which each would pin the Fermi level later. Around the Rb vacancy (−), its 12 nearest F (at first 2.85 to 3.30 Å away) move about 0.05 Å outwards.", "HSE06 often falls short in a gap this wide. DD-RSH-CAM, a hybrid whose exact exchange follows the crystal's screening in r²SCAN, puts the band edges 14.6 eV apart, by our DFT code and without spin–orbit coupling. With its edges in place of HSE06's, the same defects would give a p-type limit of 5.28 eV. That can't be trusted across so large a difference, but the limits from HSE06 are probably too hopeful.", "F on Rb (2+), F on Rb (+), F on Na (2+), F on Al (2+), Rb on F (4+), Rb on F (3+), Na on F (4+), Na on F (3+) and Al on Rb (3+) are left out, since each doesn't hold that charge here, and takes electrons from the valence band or from distant atoms. F on Rb (4−), F on Rb (3−), F on Na (4−), F on Na (3−), Rb on F (2−), Rb on F (−) and Na on F (4−) are left out, since each doesn't hold that charge here, and gives electrons to the conduction band or to distant atoms. F on Na (+) is left out, since it gave no energy, so a limit may in truth lie deeper in the gap. Whether a defect holds a charge was tested only in PBEsol or r²SCAN, so a state that is left out might be held with the Fermi level between r²SCAN's band edge and HSE06's. One of the runs for each of F on Al (2+), Na on F (4+), F on Al (2−) and F on Al (4−) gave no usable energy, so a cheaper form may have been missed. A hole or an electron in a wide orbital that is made of a band's own states is taken to move with that band's edge from r²SCAN to HSE06. The formation energies above include that change, which is 0.19 eV for Al on Na (+, spin 1/2).", "A self-trapped hole in the perfect crystal, which isn't counted here, costs nothing with the Fermi level 1.97 eV above the valence-band top, so by this method it pins the Fermi level there first."]}, "run_times": {"this_property": ["Our DFT code, r²SCAN single point (30 atoms, 24 k-points): 17 s on 4 vCPUs (Intel Xeon).", "Our DFT code, HSE06 single point with band energies (30 atoms, 15 k-points, bands at 1 k-point): 96 s on 16 vCPUs (AMD EPYC).", "Our DFT code, r²SCAN single point with band energies (30 atoms, 63 k-points, bands at 4 k-points): 12 s on 16 vCPUs (AMD EPYC).", "Our DFT code, r²SCAN DFPT Γ-point phonons, permittivity and Born charges with their ground state (30 atoms, 24 k-points, further k-points of its own for the field's response): 72 s on 16 vCPUs (AMD EPYC).", "pydefect, finite-size charge corrections, 178 runs: 2 to 4 s each on 4 vCPUs, summing to 6.7 min.", "Our DFT code, r²SCAN DFPT permittivity and Born charges with their ground state (30 atoms, 24 k-points, further k-points of its own for the field's response): 24 s on 16 vCPUs (Intel Xeon).", "Our DFT code, RPA@r²SCAN dielectric matrix at one q-point with its ground state (30 atoms, 3 k-points, 1,635 empty bands, 150 eV screening cutoff): 1.7 min on 16 vCPUs (Intel Xeon).", "Our DFT code, DD-RSH-CAM single point (30 atoms, 15 k-points): 2.2 min on 16 vCPUs (Intel Xeon).", "Our DFT code, DD-RSH-CAM's screened stand-in single point with band energies (30 atoms, 15 k-points, bands at 1 k-point): 2.2 min on 16 vCPUs (Intel Xeon).", "Its runs, timed or not, include those on the perfect crystal, and any on an element, but not those behind its hull of competing phases."]}}